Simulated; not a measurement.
{"formula": "Ca2Ir2Zn3Al", "space_group": "Cm", "property": "optical response and colour of a metal", "method": {"name": "r²SCAN", "program": "dft", "known_error": "In our tests on 21 metals, its reflectance near 633 nm missed the measured one by 4 percentage points in the median, but by 19 to 28 in copper, TiN and AuAl₂, and in an earlier test by 38 in VN."}, "notes": ["The spectrum is that of independent particles, without local fields or spin–orbit coupling. The free electrons' damping isn't calculated, but taken as 0.1 eV. The transitions between bands are smeared by 0.1 eV, and their lifetimes, which would smooth peaks and dips, are left out.", "A reflectance is a flat surface's at normal incidence, and the colour is that of its mirror reflection in daylight. They and ε are means over polarisations. The film is free-standing and has that mean ε, and the sunlight is AM1.5G. The sphere is far smaller than the wavelength, and a value for a range is a mean over photon energy.", "The lowest plasmon is taken as the first energy at which ε₁ rises through zero with an ε₂ under 2, or under 5 if that zero is sharp. The strongest peak of energy loss can lie far higher. Over 8 eV ε₁ often grazes zero, so the plasmon can be many eV wide, and another zero could have counted. Its energy hasn't been tested against measurement."], "values": {"unscreened_plasma_energy_of_free_electrons_eV": 3.77, "least_unscreened_plasma_energy_over_polarisations_eV": 2.52, "polarisation_of_plasmon_and_onset": "in the direction in which the crystal conducts best", "lowest_plasmon_eV": 13.46, "interband_onset_eV": null, "reflectance_percent": {"450 nm": 58, "550 nm": 60, "633 nm": 58, "650 nm": 58}, "permittivity_at_633_nm": {"ε1": -6.0, "ε2": 23}, "interband_ε2": {"0.5 eV": 63, "0.75 eV": 47, "1 eV": 32, "1.25 eV": 25, "1.5 eV": 23, "2 eV": 23, "3 eV": 8.5, "5 eV": 3.9}, "plasmonic_quality_−ε1/ε2_at_633_nm": 0.26, "colour_CIELAB": {"L*": 81, "a*": -1, "b*": 1, "C*": 2}, "sunlight_absorbed_by_an_opaque_piece_percent": 39, "daylight_through_a_10_nm_film_percent": 23, "width_of_hyperbolic_range_eV": 0.0, "absorption_of_a_small_sphere_in_water_um2_per_um3": {"400 to 700 nm": 17, "700 to 1350 nm": 5.9}, "mean_interband_ε2_from_800_to_2500_nm": 35}, "structure": {"cell": {"a": 10.495, "b": 4.102, "c": 7.185, "beta": 90.43}, "sites": [["Ca", "2a", 0, 0, 0], ["Ca", "2a", 0.1184, 0, 0.5045], ["Ir", "2a", 0.2766, 0, 0.0088], ["Ir", "2a", 0.8341, 0, 0.5068], ["Zn", "2a", 0.398, 0, 0.6961], ["Zn", "2a", 0.4016, 0, 0.3171], ["Zn", "2a", 0.7133, 0, 0.8112], ["Al", "2a", 0.7324, 0, 0.1946]], "relaxed_in": "r²SCAN", "starting_structure": "a calculated one from the Open Quantum Materials Database"}, "ground_state": {"method": "r²SCAN", "program": "dft", "energy_above_hull_meV_per_atom": 100, "magnetic_order": "none"}, "notes_on_the_results": {"notes": ["The free electrons' plasma energy is 3.77 eV (4.3 along c, 4.2 along b and 2.5 along a). The plasmon is given for light polarised in the direction in which the crystal conducts best. That polarisation's ε₁ first rises through zero at 6.94 eV, but with an ε₂ of 3.0 that is too damped to count as a plasmon. With such a loss a zero counts only if its width is under a fifth of its energy, and this one's width is 2.96 eV. The lowest zero that is sharp, or has little loss, is the plasmon at 13.46 eV.", "For light polarised in the direction in which the crystal conducts best, the ε₂ of the transitions between bands is already over 1 at 0.3 eV, the lowest energy that is looked at, so no onset is given. A clear window, in which it stays under 1 just above the plasmon, is looked for only where the plasmon lies under 5 eV.", "At 633 nm, by axis, ε is −10 + 24i along c, −8.4 + 35i along b and 0.56 + 11i along a. Depending on the polarisation, the reflectance runs from 43 to 67%, a contrast of 24 points.", "Between 0.5 and 5 eV, a small sphere of it in water absorbs with its most prominent peak at 4.48 eV, where its cross-section for each volume is 111 μm² per μm³ and ε is −2.3 + 3.2i. The sphere's plasmon needs ε₁ near −3.5 and a small ε₂.", "From 4.82 eV to 6.94 eV, ε₁ is negative for one polarisation and positive for another, and that is the widest of several such stretches. But to count as hyperbolic it has to be larger in size than ε₂ in both, and no such range is 0.05 eV wide. Within that stretch it comes nearest at 5.81 eV, where ε is −0.63 + 3.1i at 3° from c and 0.92 + 4.5i nearly perpendicular to the bc plane."]}, "run_times": {"this_property": ["r²SCAN single point with independent-particle optics (8 atoms, 432 k-points, 216-point k-mesh for the optics, 114 bands, k·p interpolation between the k-points): 3.9 min on 4 vCPUs (Intel Xeon)."]}}